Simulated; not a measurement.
{"formula": "CaMg2Rh3O8", "space_group": "R3m", "property": "relaxed structure and formation energy", "method": {"name": "r²SCAN", "program": "dft", "known_error": "On oxides and halides in our tests, it missed measured formation enthalpies by 0.07 eV per atom and volumes by 1% on average. Its competing phases and elements may have used any of our builds. Put on one zero, their energies agreed within 0.13 meV per atom in nine of ten, but about one magnetic run in fifty ended in another state."}, "notes": ["A learned potential took the relaxation's first steps, and DFT finished it. No distortion of lower symmetry was looked for, except any that an order of spins or orbitals brings, so the crystal may be unstable against one.", "The hull is built from a list of measured and predicted phases of these elements, in the same method. Most of those were relaxed by a learned potential and then loosely by DFT, which in a few left the potential's cell as it was.", "In our tests the cohesive energies of 22 transition metals missed by 0.4 eV per atom on average, and a compound carries its elements' errors in proportion.", "A label such as Mg1 counts that element's sites, in the structure's order.", "The formation energy is relative to fcc Ca, hcp Mg, fcc Rh and O₂ molecules.", "Our list of phases has no other structure of this formula, so none was compared.", "Without a U, r²SCAN can turn an insulating oxide or halide with moments into a metal.", "r²SCAN can give a metal moments that are too large, or that the real one lacks, and can choose the wrong order."], "caution": "Some of these results are doubtful; see the notes after them.", "structure": {"cell": {"a": 6.207, "c": 14.661}, "sites": [["Ca", "3a", 0, 0, 0], ["Mg", "3a", 0, 0, 0.2382], ["Mg", "3a", 0, 0, 0.6151], ["Rh", "9b", 0.1678, 0.8322, 0.4511], ["O", "3a", 0, 0, 0.3785], ["O", "3a", 0, 0, 0.8509], ["O", "9b", 0.1428, 0.8572, 0.7097], ["O", "9b", 0.1785, 0.8215, 0.1941]], "relaxed_in": "r²SCAN", "before_relaxation": {"source": "a calculated one from the Alexandria database", "space_group": "R3m", "cell": {"a": 6.29, "c": 14.814}, "sites": [["Ca", "3a", 0, 0, 0], ["Mg", "3a", 0, 0, 0.238], ["Mg", "3a", 0, 0, 0.6155], ["Rh", "9b", 0.1677, 0.8323, 0.4512], ["O", "3a", 0, 0, 0.3788], ["O", "3a", 0, 0, 0.8509], ["O", "9b", 0.1435, 0.8565, 0.7097], ["O", "9b", 0.1786, 0.8214, 0.1948]]}}, "values": {"formation_energy_eV_per_atom": -1.829, "energy_above_hull_meV_per_atom": 61, "cohesive_energy_eV_per_atom": 5.01, "band_gap_eV": 0.0, "states_at_fermi_level_per_eV_per_atom": 0.09, "unenhanced_sommerfeld_coefficient_mJ_per_K2_per_mol_of_atoms": 0.21, "density_g_per_cm3": 5.35, "volume_Å3_per_atom": 11.65, "magnetic_order": "antiferromagnetic", "kind_of_order_is_decided_in_this_method": true, "net_moment_μB_per_formula_unit": 0.0, "dimensions_of_bonding": 3, "is_polar": true, "nearest_neighbours_Å": {"Rh–O": 2.0, "Mg–O": 2.03, "Ca–O": 2.14}, "neighbours": {"Ca": "4 O (3 at 2.14 and 1 at 2.19 Å) [CaO₄ tetrahedron]", "Mg1": "4 O (3 at 2.03 and 1 at 2.06 Å) [MgO₄ tetrahedron]", "Mg2": "6 O (3 at 2.07 and 3 at 2.10 Å) [MgO₆ octahedron, angles 80 to 97°]", "Rh": "6 O at 2.00 to 2.09 Å [RhO₆ octahedron, angles 80 to 99°]", "O1": "1 Mg at 2.06 Å and 3 Rh at 2.09 Å", "O2": "3 Rh at 2.03 Å and 1 Ca at 2.19 Å", "O3": "2 Rh at 2.00 Å, 1 Mg at 2.07 Å and 1 Ca at 2.14 Å", "O4": "2 Mg at 2.03 and 2.10 Å and 2 Rh at 2.07 Å"}, "shortest_distances_of_other_pairs_Å": {"Mg–Rh": 3.01, "Rh–Rh": 3.08, "Ca–Mg": 3.49, "Ca–Rh": 3.55, "Mg–Mg": 3.64}, "lowest_mixture_of_other_formulas": [{"formula": "CaRh3O6", "space_group": "P2_1/c", "share_of_atoms": 0.714, "formation_energy_eV_per_atom": -1.457, "structure_is_by_analogy": true}, {"formula": "MgO", "space_group": "Fm-3m", "share_of_atoms": 0.286, "formation_energy_eV_per_atom": -2.973, "structure_is_from": "the Materials Project"}], "energy_above_that_mixture_meV_per_atom": 61}, "notes_on_the_results": {"notes": ["The states at the Fermi level are averaged over about 0.1 eV. Its bands overlap so little that this average may be what gives it most of them, so they and the Sommerfeld coefficient are only rough.", "Through its 4 O, Ca shares corners with 3 Mg and 9 Rh. Through its 4 O, Mg1 shares corners with 3 Mg (Mg–O–Mg 124°) and 9 Rh. Through its 6 O, Mg2 shares edges with 6 Rh, and corners with 3 Ca and 3 Mg (Mg–O–Mg 124°). Through its 6 O, Rh shares edges with 2 Mg and 4 Rh, and corners with 3 Ca and 3 Mg.", "Any gap is under 0.05 eV, as the valence and conduction bands touch or nearly do. They are at most 0.03 eV apart."]}, "run_times": {"relaxation_and_ground_state": ["The learned potential PET-MAD, first guess at the structure, which DFT may not use (14 atoms): 16 s on 4 vCPUs (AMD EPYC).", "r²SCAN single point, 4 runs (14 atoms): from 12 s (243 k-points, light settings) to 22 s (6×6×6 k-mesh, spin-polarised, light settings) on 4 vCPUs (AMD EPYC), summing to 69 s.", "r²SCAN single point, 8 runs (spin-polarised): from 13 s to 49 s (both of those: 28 atoms, 108 k-points, light settings) on 16 vCPUs (AMD EPYC), summing to 3.1 min.", "r²SCAN relaxation (14 atoms, 6×6×6 k-mesh, spin-polarised, 5 steps): 15 s on 16 vCPUs (AMD EPYC).", "r²SCAN single point with band energies, 4 runs (28 atoms, 256 k-points, spin-polarised): from 21 s (bands at 5 k-points) to 45 s (bands at 49 k-points) on 16 vCPUs (AMD EPYC), summing to 2.2 min.", "Together these used 96 vCPU-minutes."]}}